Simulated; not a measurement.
{"formula": "UAsS", "space_group": "P4/nmm", "property": "electric field gradients and quadrupole couplings", "method": {"name": "r²SCAN", "program": "dft", "known_error": "In our tests on 74 crystals, none a known magnet or with a U, 83 quadrupole couplings lay typically 10% from the measured ones, but small ones can be far off, and in four salts with nearly degenerate d orbitals Fe's Mössbauer splittings were mostly 1.6 to 3 times too large."}, "notes": ["The gradients are for atoms at rest. Vzz is the tensor's principal value of largest size. A coupling is the size of eQVzz/h, for the isotope's tabulated quadrupole moment Q (Stone, IAEA, INDC(NDS)-0833, 2021).", "Spin–orbit coupling is left out, which can move the gradients at and beside U. In our tests it moved some heavy elements' by next to nothing, and Bi's in Bi₂Se₃ by over half.", "The gradients are those of the magnetic state, whose order, uneven filling of the orbitals or slight distortion can give a site a gradient or an asymmetry that the structure's symmetry forbids. Where it makes a site's atoms differ, the largest is given. An NQR line leaves out the hyperfine field of that order, which would split it.", "The remaining notes are on the crystal's structure and ground state.", "A partly filled 5f shell has several states in r²SCAN, and a calculation can end in one that is up to 0.1 eV per atom above the lowest, with another gap and another ranking of the magnetic orders. In our tests, r²SCAN's volumes for metals with moments on uranium ran from 4% too small to 7% too large.", "DFT can miss strong correlation in the 5f bands of uranium, so the real states at the Fermi level may be quite different.", "r²SCAN can give a metal moments that are too large, or that the real one lacks, and can choose the wrong order."], "caution": "Some of these results are doubtful; see the notes after them.", "structure": {"origin_choice": 2, "cell": {"a": 3.907, "c": 8.424}, "sites": [["U", "2c", 0.25, 0.25, 0.2828], ["As", "2a", 0.75, 0.25, 0], ["S", "2c", 0.25, 0.25, 0.6292]], "relaxed_in": "r²SCAN", "starting_structure": "a measured one from the Crystallography Open Database"}, "values": {"sites": {"U": {"Vzz_1e21_V_per_m2": null}, "As": {"Vzz_1e21_V_per_m2": -27.4, "asymmetry": 0.0, "Vzz_axis": "along c", "isotope": "75As", "quadrupole_coupling_size_MHz": 206, "highest_NQR_line_MHz": 103}, "S": {"Vzz_1e21_V_per_m2": -1.64, "asymmetry": 0.0, "isotope": "33S", "quadrupole_coupling_size_MHz": 2.75, "highest_NQR_line_MHz": 1.37}}}, "ground_state": {"method": "r²SCAN", "program": "dft", "energy_above_hull_meV_per_atom": 0, "magnetic_order": "ferromagnetic", "kind_of_order_is_decided_in_this_method": false}, "notes_on_the_results": {"notes": ["In 10²¹ V/m², Vzz comes out as +4.96 (asymmetry 0.00) at U. That isn't given as a value, since the f shell may be partly filled, and this calculation can't be relied on for which of its orbitals are filled.", "By Löwdin's projections, As's p orbital along the axis of Vzz holds 1.35 electrons, and the two across it 1.00 each on average. These counts move charge from anions to cations, so they compare only between sites with like neighbours, and to about 0.03 electron. In our tests such counts followed large changes of a gradient, but not always those of about 10%.", "At S, a coarser mesh of k-points may change the gradient by up to a quarter, or by 0.04 × 10²¹ V/m² where it is small.", "The remaining notes are on the crystal's structure and ground state.", "Its volume ends 5% larger than in the measured structure from which it began, which is beyond the usual error.", "The ground state's moments on uranium are the spins alone, without the orbital moments that spin–orbit coupling brings. The real moments on uranium, and their order, may be quite different, and in many such metals they vanish.", "The magnetic order is undecided, since the lowest states are too close to rank with confidence."]}, "run_times": {"this_property": ["r²SCAN single point with electric field gradients, 2 runs (6 atoms, spin-polarised): 33 s (1,440 k-points) and 52 s (3,072 k-points) on 16 vCPUs (AMD EPYC).", "r²SCAN single point (6 atoms, 648 k-points, spin-polarised): 38 s on 4 vCPUs (AMD EPYC).", "Together these used 25 vCPU-minutes."]}}